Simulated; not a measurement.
{"formula": "TaON", "space_group": "P2_1/c", "property": "vacancy", "of": {"defect": "Ta vacancy", "charge": 0}, "method": {"name": "r²SCAN supercell, relaxed in a fixed cell", "program": "our DFT code", "known_error": "In 25 pure metals the vacancy's energy was 0.3 eV from the measured one on average and up to 1.1 eV off, and five vacancies other than O's in compounds with a gap were 0.2 to 1.1 eV too low; no alloy or metallic compound was checked, and of magnetic compounds only two oxides, whose O vacancies were 0.3 and 0.9 eV too high."}, "notes": ["It is in a supercell of 96 atoms that repeats every 10.4 Å.", "In the compound the chemical potential of Ta is at most its element's, and wherever it is lower, the vacancy costs less by as much.", "Only the neutral defect was calculated, though in a crystal with a gap a charged one may cost less.", "The values leave out spin–orbit coupling.", "The remaining notes are on the crystal's structure and ground state.", "The gap in r²SCAN is typically 20 to 30% too narrow, by our tests."], "caution": "The crystal's structure or ground state is in some doubt; see the notes after the results.", "values": {"formation_energy_with_its_atom_put_in_its_element_eV": 11.15, "the_same_with_no_atom_moved_eV": 15.92, "element_as": "bcc Ta (space group Im-3m)", "change_of_net_moment_muB": 1.0}, "structure": {"cell": {"a": 4.972, "b": 5.035, "c": 5.186, "beta": 99.64}, "sites": [["Ta", "4e", 0.207, 0.0453, 0.2839], ["O", "4e", 0.4378, 0.1742, 0.653], ["N", "4e", 0.0557, 0.744, 0.5211]], "relaxed_in": "r²SCAN", "starting_structure": "a measured one from the Crystallography Open Database"}, "ground_state": {"method": "r²SCAN", "program": "our DFT code", "energy_above_hull_meV_per_atom": 0, "magnetic_order": "none"}, "notes_on_the_results": {"notes": ["Relaxing moves the nearest atoms: 3 O by 0.13 Å outwards on average; 4 N by between 0.91 Å inwards and 0.26 Å outwards. That counts only the distance from the site, and the whole move is up to 1.87 Å. The distances that shorten by 0.4 Å or more, to under 3.6 Å, are 1 N–N from 3.57 to 1.36 Å, 1 N–N from 2.52 to 1.39 Å, 1 N–Ta from 4.35 to 2.66 Å, 1 N–Ta from 4.16 to 3.02 Å, 1 N–Ta from 3.84 to 3.26 Å, 1 N–Ta from 5.25 to 3.58 Å and 4 more, which may include new bonds.", "The crystal's gap in r²SCAN is 2.35 eV, and the vacancy leaves 1.0 electrons in it, about 1.4 eV above the valence band.", "A learned potential (PET-OMat) gave DFT its first guess. It also pushed the atoms around this vacancy to look for other minima, and the lowest that it reached in that way led DFT to the form that counts. Such a search can miss a still lower one. Six further starting structures for DFT had a new bond or two between the vacancy's anions. Those gave no clearly lower form. Also relaxed: the same site from a starting structure with bonded anions, 0.14 eV higher (its largest move is N's 0.95 Å, its shortest new contact is N–N at 1.17 Å and its highest filled level lies about 0.7 eV above the valence band); the same site from a starting structure with bonded anions, 1.66 eV higher (its largest move is N's 0.97 Å, its shortest new contact is N–N at 1.35 Å and its highest filled level lies about 1.0 eV above the valence band); the same site from the undistorted crystal, 2.19 eV higher (its largest move is N's 0.71 Å and its shortest new contact is N–N at 1.27 Å); the same site from a starting structure with bonded anions, 2.59 eV higher; the same site from a starting structure with bonded anions, 2.87 eV higher; the same site from a starting structure with bonded anions, 3.65 eV higher; the same site from a starting structure with bonded anions, 4.98 eV higher.", "The remaining notes are on the crystal's structure and ground state.", "Only estimates put some other structures of this formula higher, so one may still be lower. They rest partly on a stored DFT result in ABINIT's r²SCAN, shifted by a fit to the scale of our DFT code's r²SCAN, and partly on a structure that a learned potential relaxed, and DFT didn't."]}, "run_times": {"this_property": ["The learned potential PET-OMat, relaxations of a supercell with a vacancy (95 atoms, 1 defect position): 96 s on 16 vCPUs (AMD EPYC).", "Our DFT code, r²SCAN relaxation in a fixed cell, 2 runs (6 k-points): 2.0 min (95 atoms, 9 steps) and 2.7 min (96 atoms, 6 steps) on 4 vCPUs.", "Our DFT code, r²SCAN relaxation in a fixed cell, 13 runs (95 atoms, 6 k-points): from 55 s (11 steps) to 3.4 min (28 steps) on 16 vCPUs, summing to 29 min.", "Our DFT code, r²SCAN relaxation in a fixed cell, 2 runs (95 atoms, 6 k-points): 6 s (spin-polarised, 7 steps) and 8 s (20 steps) on one H100 GPU.", "Our DFT code, r²SCAN single point, 4 runs: from 8 s (12 atoms, 160 k-points) to 2.5 min (95 atoms, 6 k-points, spin-polarised) on 4 vCPUs, summing to 4.2 min.", "Our DFT code, r²SCAN single point, 15 runs (95 atoms, spin-polarised): from 35 s (6 k-points) to 3.3 min (20 k-points) on 16 vCPUs, summing to 19 min.", "Our DFT code, r²SCAN single point, 2 runs (95 atoms, spin-polarised): 5 s (6 k-points) and 6 s (20 k-points) on one H100 GPU.", "Together these used 14 vCPU-hours and 24 s of an H100.", "Its runs, timed or not, include those on the perfect crystal, but not any shared ones behind its element's energy."]}}